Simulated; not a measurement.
{"formula": "AgNiIrF6", "space_group": "P-31c", "property": "Bader charges", "method": {"name": "r²SCAN+U (U = 2.4 eV on Ni), with Bader's analysis of the density", "program": "our DFT code", "known_error": "In our tests on over 100 crystals, our DFT code's and VASP's mean charges of an element differed by 0.01 e in the median, and by about 0.3 e at most, in perchlorates, where our DFT code's match a calculation with all the electrons."}, "notes": ["A Bader charge is not an oxidation state: in a salt it's usually smaller, and in an alloy it also counts how the atoms share the space.", "Our own script averages the atoms' charges, and gives any maximum of the density on a bond between two like atoms of a non-metal or metalloid to those atoms.", "The values leave out spin–orbit coupling.", "The remaining notes are on the crystal's structure and ground state.", "In our tests on five chlorides and bromides, the gap in r²SCAN with a U was up to 1.5 eV too narrow. We have tested no fluoride, whose gap may be several eV too narrow.", "With spin–orbit coupling a gap in r²SCAN+U is usually too narrow, so it needn't be nearer the real one than the gap without.", "r²SCAN+U can choose the wrong magnetic order, or give one to a crystal that really has none."], "caution": "The crystal's structure or ground state is in some doubt; see the notes after the results.", "structure": {"cell": {"a": 5.334, "c": 10.361}, "sites": [["Ag", "2b", 0, 0, 0], ["Ni", "2c", "1/3", "2/3", 0.25], ["Ir", "2d", "2/3", "1/3", 0.25], ["F", "12i", -0.0001, 0.3557, 0.6482]], "relaxed_in": "r²SCAN+U (U = 2.4 eV on Ni)", "starting_structure": "a calculated one from the Alexandria database"}, "values": {"mean_charges_e": {"Ag": 0.86, "Ni": 1.49, "Ir": 1.71, "F": -0.68}, "mean_basin_volumes_Å3": {"Ag": 20.3, "Ni": 9.0, "Ir": 14.5, "F": 13.8}}, "ground_state": {"method": "r²SCAN+U", "program": "our DFT code", "energy_above_hull_meV_per_atom": 51, "magnetic_order": "antiferromagnetic", "kind_of_order_is_decided_in_this_method": false}, "notes_on_the_results": {"notes": ["The remaining notes are on the crystal's structure and ground state.", "The magnetic order is undecided, since the lowest states are too close to rank with confidence.", "The gap depends on the order: in r²SCAN+U and on the same k-points, another state, with a net moment of 2.0 μB per formula unit, has a gap that is 0.05 eV narrower."]}, "run_times": {"this_property": ["Our DFT code, r²SCAN+U single point with Bader charges (18 atoms, 196 k-points, spin-polarised): 34 s on 16 vCPUs (AMD EPYC)."]}}